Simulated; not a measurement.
{"formula": "RuPdIn2", "space_group": "P4/mmm", "property": "plasma frequency and Fermi velocity", "method": {"name": "r²SCAN", "program": "The DFT code and BoltzTraP2 26.3.1", "known_error": "In our tests on 28 metals, its plasma frequencies missed the measured ones by 13% in the median and were mostly too high, most of all in the magnets Fe and FeSn, at 1.7 and 2.6 times the measured."}, "notes": ["BoltzTraP2 interpolated the bands from 264 irreducible k-points. The sums over the Fermi surface are at 300 K, without spin–orbit coupling. The plasma frequency is Drude's, unscreened. All electrons are taken to have one mean free path λ, which isn't calculated. Correlations that make electrons heavier are left out."], "structure": {"cell": {"a": 3.262, "c": 6.338}, "sites": [["Ru", "1a", 0, 0, 0], ["Pd", "1b", 0, 0, 0.5], ["In", "2h", 0.5, 0.5, 0.242]], "relaxed_in": "r²SCAN", "starting_structure": "a calculated one from the Alexandria database"}, "values": {"plasma_frequency_eV": 5.05, "rms_fermi_velocity_1e5_m_per_s": 8.29, "resistivity_times_mean_free_path_1e-16_ohm_m2": 16.3, "lowest_plasma_frequency_eV": 4.22, "highest_plasma_frequency_eV": 5.42, "resistivity_times_mean_free_path_along_best_axis_1e-16_ohm_m2": 13.9, "resistivity_times_mean_free_path_along_worst_axis_1e-16_ohm_m2": 25.3}, "ground_state": {"method": "r²SCAN", "program": "dft", "energy_above_hull_meV_per_atom": 68, "magnetic_order": "none"}, "notes_on_the_results": {"notes": ["The plasma frequency is 5.42 eV in the ab plane and 4.22 along c, with a root mean square of 5.05. On their own k-mesh, these sums have 0.24 states per eV and atom at the Fermi level.", "The resistivity times λ is 13.9 × 10⁻¹⁶ Ω m² in the ab plane and 25.3 along c, with a harmonic mean of 16.3."]}, "run_times": {"this_property": ["r²SCAN single point with band energies, 3 runs (4 atoms, 648 k-points): from 12 s (bands at 108 k-points) to 17 s (bands at 320 k-points) on 4 vCPUs (Intel Xeon), summing to 44 s.", "BoltzTraP2, band interpolation and Boltzmann transport, 2 runs (4 atoms, 4 bands): 8 s (264 irreducible k-points) and 9 s (108 irreducible k-points) on 4 vCPUs (Intel Xeon).", "Together these used 4.1 vCPU-minutes."]}}